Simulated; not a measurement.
{"formula": "BaVMo2O8", "space_group": "P-3m1", "property": "magnetic ordering temperature, exchange couplings and magnons", "method": {"name": "r²SCAN+U (U = 1 eV on V and 2.7 eV on Mo) fit to collinear orders' energies, with a classical Monte Carlo", "program": "The DFT code and UppASD 6.0.2", "known_error": "On oxides and fluorides with a U it was mostly too low, and came within a quarter of the measured ordering temperature for 7 of 9 in our first test but only 1 of 11 in a second, where it gave 0.1 to 2 times the measured one, and it was far too high for a ferromagnetic iodide."}, "notes": ["These values belong to the calculated collinear order, which may well not be the real one, and another order would have others.", "The couplings are from the energies of collinear orders, with the relaxed crystal held. 6 runs were made, in cells of up to 24 atoms. The k-meshes have 24 to 36 points.", "The model leaves out anisotropy, which can hold a collinear order against a small gain.", "The Curie–Weiss temperature is much rougher than an ordering temperature, and can have the wrong sign where couplings compete.", "A coupling's neighbours are the number of such pairs that an atom of its first site has, on average.", "With the same couplings, quantum spins S would have mean-field and Curie–Weiss temperatures (S + 1)/S times as large as these classical ones.", "With a U the couplings and magnons may still be too strong. Classical spins order too low, which can hide that in the temperature.", "The remaining notes are on the crystal's structure and ground state.", "In our tests on oxides, the gap in r²SCAN with a U missed measured ones by 0.5 eV on average, and was about as often too wide as too narrow.", "r²SCAN+U can choose the wrong magnetic order, or give one to a crystal that really has none."], "caution": "Some of these results are doubtful; see the notes after them.", "values": {"curie_temperature_K": null, "mean_field_temperature_K": null, "curie_weiss_temperature_K": 23, "model_keeps_the_order": false, "magnon_bandwidth_meV": null, "mean_spins_with_what_they_induce_μB": {"V": 3.0}, "chief_couplings": [{"pair": "V–V", "distance_Å": 5.74, "neighbours": 6, "J_meV": 1.03}, {"pair": "V–V", "distance_Å": 7.1, "neighbours": 2, "J_meV": -0.2}, {"pair": "V–V", "distance_Å": 9.13, "neighbours": 12, "J_meV": 0.01}]}, "structure": {"cell": {"a": 5.741, "c": 7.104}, "sites": [["Ba", "1a", 0, 0, 0], ["V", "1b", 0, 0, 0.5], ["Mo", "2d", "1/3", "2/3", 0.2471], ["O", "2d", "1/3", "2/3", 0], ["O", "6i", 0.1626, 0.8374, 0.3218]], "relaxed_in": "r²SCAN+U (U = 1 eV on V and 2.7 eV on Mo)", "starting_structure": "a calculated one from the Alexandria database"}, "ground_state": {"method": "r²SCAN+U", "program": "dft", "energy_above_hull_meV_per_atom": 93, "magnetic_order": "ferromagnetic", "kind_of_order_is_decided_in_this_method": false}, "notes_on_the_results": {"notes": ["They are fitted to E = −Σ J e·e over pairs of unit vectors, so a positive J favours parallel spins. There are 3 couplings, out to 9.1 Å, which take in those of longer bonds. They have as many terms as there are energies, so nothing tests the fit. One of the orders lies 0.22 meV per spin below the calculated order.", "All of one atom's couplings add up to: V +5.94 meV.", "Cooled in UppASD, the model ends in another collinear order, 0.22 meV per spin below this order. That gain is 7.0% of the cooled state's energy. In that state the V–V pairs at 7.10 Å that are parallel in this order have a mean cosine of −1.00, and the V–V pairs at 9.13 Å that are parallel in this order have a mean cosine of −1.00.", "In a classical Monte Carlo (UppASD) the cooled state orders at 16 K, against 25 K in mean field. Since that state isn't the collinear order that was calculated, neither of its temperatures is given as a value.", "The remaining notes are on the crystal's structure and ground state.", "The magnetic order is undecided, since the lowest states are too close to rank with confidence.", "The gap depends on the order: in r²SCAN+U and on the same k-points, another state, with opposed spins and no net moment, has a gap that is 0.12 eV wider."]}, "run_times": {"this_property": ["r²SCAN+U single point, 6 runs (24 atoms, spin-polarised): from 13 s to 29 s (both of those: 24 k-points) on 4 vCPUs, summing to 2.1 min.", "UppASD, classical Heisenberg Monte Carlo temperature scan with the model's ground state (1 spin and 10 couplings per cell, supercells of some thousands of spins): 48 s on 16 vCPUs (AMD EPYC).", "Together these used 21 vCPU-minutes."]}}